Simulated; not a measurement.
{"formula": "RbLuPo2", "space_group": "R-3m", "property": "spin–orbit splittings at the band edges", "method": {"name": "r²SCAN with spin–orbit coupling", "program": "dft", "known_error": "In our tests on 11 semiconductors with no atom heavier than tellurium, r²SCAN's split-off energies were typically 5% under the measured ones (in Carrier and Wei, arXiv:cond-mat/0403409), while its gaps are usually too narrow, and its spin splittings have had only one test against measurement (Sakano et al., arXiv:1205.3005)."}, "notes": ["The bands, and so the gap, were made self-consistent with spin–orbit coupling, with no atom moved.", "The crystal has an inversion, which with time reversal keeps every level twofold, so no band's spins are split.", "Coordinates of k are in the reciprocal axes of the conventional cell.", "The remaining notes are on the crystal's structure and ground state.", "Nearly all the compounds of Po from which the hull is built are copies of like elements' compounds, so a missing competing phase is likelier than usual.", "Without spin–orbit coupling, the gap in r²SCAN+rVV10 of a compound of Pb, Bi or Po can be far wider than the real one, as it is in PbTe and Bi₂Te₃.", "With spin–orbit coupling a gap in r²SCAN+rVV10 is usually too narrow, so it needn't be nearer the real one than the gap without."], "values": {"r²SCAN_gap_without_the_coupling_eV": 1.47, "r²SCAN_gap_with_the_coupling_eV": 0.65, "valence_top_at": "Γ", "conduction_bottom_at": "zone-boundary point k = (0, 0.5, 1)", "valence_spin_splitting_meV": 0, "valence_spin_splitting_coefficient_α_eV_Å": 0, "conduction_spin_splitting_meV": 0, "conduction_spin_splitting_coefficient_α_eV_Å": 0}, "structure": {"cell": {"a": 4.514, "c": 25.826}, "sites": [["Rb", "3a", 0, 0, 0], ["Lu", "3b", 0, 0, 0.5], ["Po", "6c", 0, 0, 0.2335]], "relaxed_in": "r²SCAN+rVV10", "starting_structure": "a guess, made by putting other elements into another crystal's structure, with its cell estimated from like compounds, by learned potentials and a fit to DFT's volumes"}, "ground_state": {"method": "r²SCAN+rVV10", "program": "dft", "energy_above_hull_meV_per_atom": 0, "magnetic_order": "none"}, "notes_on_the_results": {"notes": ["Without the coupling, the valence edge at Γ has three levels within 536 meV. With it, the second pair of levels there lies 431 meV lower than the first, and the third 1.93 eV lower. The closest fit to one threefold level has a split-off energy of 1.65 eV. That doesn't count as a value, since levels so far apart may be unrelated, and fit by chance.", "Without the coupling, the conduction edge isn't a threefold level that lies clear of the other bands, so it gets no split-off energy."]}, "run_times": {"this_property": ["r²SCAN single point, 2 runs (4 atoms): 8 s (64 k-points) and 11 s (256 k-points) on 4 vCPUs (Intel Xeon).", "r²SCAN single point with band energies, 2 runs (4 atoms, 64 k-points): 8 s (bands at 13 k-points) and 18 s (bands at 48 k-points) on 4 vCPUs (Intel Xeon).", "r²SCAN+SOC single point with band energies (4 atoms, 64 k-points, with a search for the band edges over many further k-points): 67 s on 16 vCPUs (Intel Xeon).", "Together these used 21 vCPU-minutes."]}}